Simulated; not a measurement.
{"formula": "LaRhCuGa2", "space_group": "P4/nmm", "property": "orbital make-up of the electronic states", "method": {"name": "r²SCAN, with Löwdin's projections of the states", "program": "our DFT code", "known_error": "In our tests on 61 crystals, our DFT code and VASP agreed within 0.05 eV on a centre and 1 point on a share nine times in ten, but another choice of orbitals often changes a share by 10 to 60% of itself, and typically moves a centre by 0.1 eV, or by 0.3 for an early metal's d and 0.7 for a metal's p."}, "notes": ["Our DFT code projects the states on free atoms' orbitals, made orthogonal by Löwdin's method, and our own script averages over energy, so counts and shares are approximate.", "A shell's centre is the mean energy of the middle 80% of its filled states, over all its element's atoms, and its marks are the means around their 10% and 90% points. Its count includes its share of the bonds, so a formally empty shell has one too.", "Energies are from the Fermi level, and states are counted down to −12 eV, or −17 for La 5d, Ga 4s and Ga 4p. A shell may have gaps between its marks, so its centre is a mean and needn't be a level. Weight in a distant band can pull a mark far out, and the centre too.", "Densities of states are of both spins, and are converged to about 5%, except beside narrow peaks and in dips. Those at the Fermi level are averaged over about 0.1 eV, so beside a steep edge they take in its tail.", "The rest of the states lies in shells that aren't named, such as most elements' outer s, or in no orbital, as between the atoms. Most metals' empty p shells aren't projected on, so their neighbours' counts and shares take in part of that weight.", "The d shell of La is wide enough to take in part of the neighbours' states, so its weight in the filled states and at the Fermi level can be too high.", "The f shell of La is empty in the free atom, so its count is mixed in from other states, and its weight in the filled states and at the Fermi level depends much on the projection."], "values": {"filled_shells": {"La 5d": {"electrons_per_atom": 2.1, "centre_eV": -2.59, "lower_mark_eV": -6.8, "upper_mark_eV": -0.3}, "La 4f": {"electrons_per_atom": 0.2, "centre_eV": -1.76, "lower_mark_eV": -4.5, "upper_mark_eV": -0.2}, "Rh 4d": {"electrons_per_atom": 8.3, "centre_eV": -2.55, "lower_mark_eV": -4.3, "upper_mark_eV": -1.3}, "Cu 3d": {"electrons_per_atom": 9.7, "centre_eV": -3.36, "lower_mark_eV": -4.0, "upper_mark_eV": -2.6}, "Ga 4s": {"electrons_per_atom": 1.2, "centre_eV": -6.5, "lower_mark_eV": -8.4, "upper_mark_eV": -2.0}, "Ga 4p": {"electrons_per_atom": 2.2, "centre_eV": -2.66, "lower_mark_eV": -5.9, "upper_mark_eV": -0.5}}, "states_at_the_fermi_level_per_eV_per_atom": 0.5, "mean_states_per_eV_per_atom_in_ranges_from_the_fermi_level": {"−1.5 to 0 eV": 0.55, "−0.3 to 0 eV": 0.43, "0 to 0.3 eV": 0.52, "0 to 1.5 eV": 0.49}, "shares_at_the_fermi_level_percent": {"Ga 4p": 39, "La 5d": 30, "Rh 4d": 10, "Cu 3d": 5, "Ga 4s": 4, "La 4f": 4, "the rest": 8}, "states_at_the_fermi_level_per_eV_per_atom_of_its_element": {"La 5d": 0.73, "La 4f": 0.093, "Rh 4d": 0.25, "Cu 3d": 0.13, "Ga 4s": 0.054, "Ga 4p": 0.49}}, "structure": {"origin_choice": 2, "cell": {"a": 4.309, "c": 9.941}, "sites": [["La", "2c", 0.25, 0.25, 0.2459], ["Rh", "2a", 0.75, 0.25, 0], ["Cu", "2c", 0.25, 0.25, 0.6271], ["Ga", "2b", 0.75, 0.25, 0.5], ["Ga", "2c", 0.25, 0.25, 0.8763]], "relaxed_in": "r²SCAN", "starting_structure": "a calculated one from the Open Quantum Materials Database"}, "ground_state": {"method": "r²SCAN", "program": "our DFT code", "energy_above_hull_meV_per_atom": 1, "magnetic_order": "none"}, "notes_on_the_results": {"notes": ["Within 1.5 eV of the Fermi level the density of states, per eV and atom and averaged over about 0.1 eV, is highest (0.79) at the lower end of that range. Within 1.5 eV of the Fermi level it is lowest (0.41) at +1.35 eV."]}, "run_times": {"this_property": ["Our DFT code, r²SCAN single point with density of states (10 atoms, 256 k-points, 1,575-point k-mesh for the density of states): 18 s on 16 vCPUs (AMD EPYC)."]}}